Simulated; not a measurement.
{"formula": "Ca2Ni2Ge3", "space_group": "Cmcm", "property": "relaxed structure and formation energy", "method": {"name": "r²SCAN", "program": "dft", "known_error": "On alloys and other crystals with few anions or none in our tests, it missed measured formation enthalpies by 0.05 eV per atom and volumes by 1.5% on average. Its competing phases and elements may have used any of our builds. Put on one zero, their energies agreed within 0.13 meV per atom in nine of ten, but about one magnetic run in fifty ended in another state."}, "notes": ["A learned potential took the relaxation's first steps, and DFT finished it. No distortion of lower symmetry was looked for, except any that an order of spins or orbitals brings, so the crystal may be unstable against one.", "The hull is built from a list of measured and predicted phases of these elements, in the same method. Most of those were relaxed by a learned potential and then loosely by DFT, which in a few left the potential's cell as it was.", "In our tests the cohesive energies of 22 transition metals missed by 0.4 eV per atom on average, and a compound carries its elements' errors in proportion.", "The states at the Fermi level are averaged over about 0.1 eV.", "A label such as Ca1 counts that element's sites, in the structure's order.", "The formation energy is relative to fcc Ca, ferromagnetic fcc Ni and diamond Ge.", "Our list of phases has no other structure of this formula, so none was compared."], "structure": {"cell": {"a": 4.194, "b": 17.524, "c": 6.811}, "sites": [["Ca", "4c", 0, 0.0579, 0.25], ["Ca", "4c", 0, 0.8411, 0.25], ["Ni", "8f", 0, 0.3041, 0.5582], ["Ge", "4c", 0, 0.2273, 0.25], ["Ge", "8f", 0, 0.4348, 0.0677]], "relaxed_in": "r²SCAN", "before_relaxation": {"source": "a calculated one from the Alexandria database", "space_group": "Cmcm", "cell": {"a": 4.226, "b": 17.673, "c": 6.877}, "sites": [["Ca", "4c", 0, 0.0573, 0.25], ["Ca", "4c", 0, 0.8414, 0.25], ["Ni", "8f", 0, 0.3041, 0.559], ["Ge", "4c", 0, 0.2271, 0.25], ["Ge", "8f", 0, 0.4344, 0.0671]]}}, "values": {"formation_energy_eV_per_atom": -0.514, "energy_above_hull_meV_per_atom": 100, "cohesive_energy_eV_per_atom": 4.1, "band_gap_eV": 0.0, "states_at_fermi_level_per_eV_per_atom": 0.44, "unenhanced_sommerfeld_coefficient_mJ_per_K2_per_mol_of_atoms": 1.04, "density_g_per_cm3": 5.51, "volume_Å3_per_atom": 17.88, "magnetic_order": "none", "dimensions_of_bonding": 3, "is_polar": false, "nearest_neighbours_Å": {"Ni–Ge": 2.45, "Ca–Ni": 2.86, "Ca–Ge": 2.89}, "neighbours": {"Ca1": "9 Ge (1 at 2.97, 4 at 3.02 and 4 at 3.25 Å) and 4 Ni at 3.46 Å", "Ca2": "6 Ni (2 at 2.86 and 4 at 3.04 Å) and 6 Ge (2 at 2.89 and 4 at 2.94 Å)", "Ni": "4 Ge (1 at 2.45, 1 at 2.49 and 2 at 2.53 Å), 3 Ni (1 at 2.61 and 2 at 2.94 Å) and 5 Ca (1 at 2.86, 2 at 3.04 and 2 at 3.46 Å)", "Ge1": "6 Ni (2 at 2.49 and 4 at 2.53 Å) and 3 Ca (2 at 2.89 and 1 at 2.97 Å)", "Ge2": "1 Ni at 2.45 Å, 2 Ge at 2.46 and 2.48 Å and 6 Ca (2 at 2.94, 2 at 3.02 and 2 at 3.25 Å)"}, "shortest_distances_of_other_pairs_Å": {"Ca–Ca": 3.8}, "lowest_mixture_of_other_formulas": [{"formula": "CaNi2Ge2", "space_group": "I4/mmm", "share_of_atoms": 0.714, "formation_energy_eV_per_atom": -0.557, "structure_is_from": "the Materials Project"}, {"formula": "CaGe", "space_group": "Cmcm", "share_of_atoms": 0.286, "formation_energy_eV_per_atom": -0.757, "structure_is_from": "the Materials Project"}], "energy_above_that_mixture_meV_per_atom": 100}, "notes_on_the_results": {"notes": ["No lower state came from starting with parallel or opposed spins."]}, "run_times": {"relaxation_and_ground_state": ["The learned potential PET-OMat, first guess at the structure, which DFT may not use (14 atoms): 11 s on 4 vCPUs (AMD EPYC).", "r²SCAN single point, 8 runs (14 atoms): from 19 s (192 k-points, light settings) to 71 s (120 k-points, spin-polarised, light settings) on 4 vCPUs (Intel Xeon), summing to 5.4 min.", "r²SCAN single point, 4 runs: from 12 s (14 atoms, 120 k-points, spin-polarised, light settings) to 62 s (28 atoms, 96 k-points, spin-polarised, light settings) on 16 vCPUs (Intel Xeon), summing to 1.8 min.", "r²SCAN relaxation (14 atoms, 162 k-points, 5 steps): 17 s on 16 vCPUs (Intel Xeon).", "r²SCAN single point with band energies (14 atoms, 200 k-points, bands at 168 k-points): 40 s on 16 vCPUs (Intel Xeon).", "Together these used 67 vCPU-minutes."]}}